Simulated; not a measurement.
{"formula": "Cu2GaBS4", "space_group": "I-4", "property": "second-order optical susceptibility", "method": {"name": "r²SCAN perturbation theory to third order, for the electrons at low frequency with the ions held", "program": "The DFT code, with our own scripts for the figures over directions", "known_error": "In our tests on 17 crystals with gaps over 1.5 eV in r²SCAN, a main entry was typically 15% from the one measured with infrared light and at worst 3 times it, in NaNO₂, and small entries were far rougher."}, "notes": ["The response has local fields but no excitons, and keeps r²SCAN's own gap, which is about 2.2 eV on its k-mesh, though a mesh can miss the band edges.", "d is half of χ⁽²⁾, in Voigt's notation with x, y and z along a, b and c. Symmetry, and Kleinman's at low frequency, gives the entries that aren't listed, and all change sign in the inverted crystal.", "A powder's d is Kurtz and Perry's root mean square over orientations, which ignores phase matching. The largest d is a size, without its sign.", "Miller's ratio is the powder's d over the cube of the mean linear susceptibility.", "Copper's filled 3d levels lie too high in r²SCAN, which often makes the gap far too narrow, so the electrons' response may be several times too large.", "The remaining notes are on the crystal's structure and ground state.", "r²SCAN puts Cu's and Ag's filled d levels too high, so such a compound's gap is typically 0.6 to 1.1 eV too narrow, and can close."], "structure": {"cell": {"a": 5.138, "c": 9.851}, "sites": [["Cu", "2a", 0, 0, 0], ["Cu", "2c", 0, 0.5, 0.25], ["Ga", "2b", 0, 0, 0.5], ["B", "2d", 0, 0.5, 0.75], ["S", "8g", 0.2185, 0.2778, 0.8627]], "relaxed_in": "r²SCAN", "starting_structure": "a calculated one from the Open Quantum Materials Database"}, "values": {"powder_d_pm_per_V": 20.6, "largest_d_with_pump_and_harmonic_polarised_alike_pm_per_V": 28.1, "light_polarised_for_that_d": "at θ = 55° from z and φ = 8° from x", "d_pm_per_V": {"d31": -23.4, "d14": -6.75}, "refractive_indices_for_light_polarised": {"across c": 2.744, "along c": 2.734}, "miller_ratio_pm_per_V": 0.074}, "ground_state": {"method": "r²SCAN", "program": "dft", "energy_above_hull_meV_per_atom": 9, "magnetic_order": "none"}, "run_times": {"this_property": ["r²SCAN DFPT Raman tensors and χ⁽²⁾ with their ground state (8 atoms, 5×5×5 k-mesh, 5×5×5 k-mesh for the density and further k-points of its own for the field's response): 1.9 min on 16 vCPUs (AMD EPYC)."]}}